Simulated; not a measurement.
{"formula": "CeNpS4", "space_group": "P4/mmm", "property": "band gap", "method": {"name": "HSE06, without phonons or spin–orbit coupling", "program": "dft", "known_error": "We have no test on such magnets, and in our tests on four magnetic dioxides of actinides HSE06 missed the measured gap by 0.3 eV on average."}, "notes": ["Whether the gap is direct is judged in the zone of the magnetic cell, which is twice as large as the crystal's primitive cell and folds its bands.", "Spin–orbit coupling, which is left out, splits a partly filled f shell, and may change this gap markedly.", "The remaining notes are on the crystal's structure and ground state.", "r²SCAN leaves the 4f electron of trivalent Ce at the Fermi level, which can make an insulator a metal. A partly filled 4f shell has several states in r²SCAN, and a calculation can end in one that is up to 0.1 eV per atom above the lowest.", "A partly filled 5f shell has several states in r²SCAN, and a calculation can end in one that is up to 0.1 eV per atom above the lowest, with another gap and another ranking of the magnetic orders.", "The ground state's moments on neptunium are the spins alone, without the orbital moments that spin–orbit coupling brings. The real moments on neptunium, and their order, may be quite different, or they may vanish.", "r²SCAN puts the filled 5f levels of neptunium too high and the empty ones too low, so the real gap may be much wider than r²SCAN's.", "r²SCAN can choose the wrong magnetic order, or give one to a crystal that really has none."], "caution": "The crystal's structure or ground state is in some doubt; see the notes after the results.", "values": {"band_gap_eV": 1.64, "gap_type": "indirect", "least_direct_gap_eV": 1.68, "band_gap_with_spin_orbit_eV": null}, "structure": {"cell": {"a": 4.613, "c": 6.532}, "sites": [["Ce", "1a", 0, 0, 0], ["Np", "1d", 0.5, 0.5, 0.5], ["S", "4i", 0, 0.5, 0.2538]], "relaxed_in": "r²SCAN", "starting_structure": "a calculated one from the Alexandria database"}, "ground_state": {"method": "r²SCAN", "program": "dft", "energy_above_hull_meV_per_atom": 49, "band_gap_eV": 0.92, "band_gap_with_spin_orbit_eV": 0.8, "magnetic_order": "antiferromagnetic", "kind_of_order_is_decided_in_this_method": false}, "notes_on_the_results": {"notes": ["HSE06 with spin–orbit coupling isn't set up here for magnets. The change that the coupling makes in r²SCAN would leave a gap of 1.52 eV, but what it does to this partly filled shell there needn't hold in HSE06.", "The remaining notes are on the crystal's structure and ground state.", "The magnetic order is undecided, since the lowest states are too close to rank with confidence.", "The gap depends on the order: in r²SCAN and on the same k-points, another state, with a net moment of 3.0 μB per formula unit, has a gap that is 0.09 eV narrower.", "Its Ce comes out tetravalent, with no moment, which is doubtful in a compound without N, O, F or Cl: in our tests Ce was trivalent in all 30 such compounds that had a gap and a measured structure, though most of their formulas ask for that. So the real crystal, if it exists, may have moments on Ce, and then a narrower gap or none, whatever the method's usual error."]}, "run_times": {"this_property": ["HSE06 single point with band energies, 2 runs (12 atoms, 36 k-points, bands at 5 k-points, spin-polarised): 4.7 to 5.8 min each on 16 vCPUs.", "PBEsol+U single point, 2 runs (12 atoms, 16 k-points, spin-polarised): 23 to 26 s each on 4 vCPUs (Intel Xeon).", "PBEsol+U search for the lowest filling of the orbitals (12 atoms, 16 k-points, spin-polarised, light settings): 6.3 min on 4 vCPUs (Intel Xeon).", "Together these used 3.3 vCPU-hours."]}}